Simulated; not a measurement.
{"formula": "CoPt", "space_group": "P4/mmm", "property": "vacancy", "of": {"defect": "Pt vacancy", "ends_as": "Co on Pt's site, 4.6 Å from a vacancy of Co", "charge": 0}, "method": {"name": "r²SCAN supercell, relaxed in a fixed cell", "program": "dft", "known_error": "In 25 pure metals the vacancy's energy was 0.3 eV from the measured one on average and up to 1.1 eV off; no alloy or metallic compound was checked, and of magnetic compounds only two oxides, whose O vacancies were 0.3 and 0.9 eV too high."}, "notes": ["Those differ slightly, which adds to the error of any difference between the runs, and can by itself fail a check.", "It is in a ferromagnetic supercell of 64 atoms that repeats every 10.6 Å.", "In the compound the chemical potential of Pt is at most its element's, and wherever it is lower, the vacancy costs less by as much.", "The values leave out spin–orbit coupling.", "The remaining notes are on the crystal's structure and ground state.", "r²SCAN puts the magnetic metals Cr, Fe and Co too low in energy beside many of their compounds, so one that has been made can seem unstable, most of all where that element is among its competing phases.", "r²SCAN can give a metal moments that are too large, or that the real one lacks, and can choose the wrong order."], "structure": {"cell": {"a": 2.675, "c": 3.732}, "sites": [["Co", "1a", 0, 0, 0], ["Pt", "1d", 0.5, 0.5, 0.5]], "relaxed_in": "r²SCAN", "starting_structure": "a measured one from the Crystallography Open Database"}, "values": {"formation_energy_with_its_atom_put_in_its_element_eV": 1.78, "the_same_with_no_atom_moved_eV": 2.25, "element_as": "fcc Pt (space group Fm-3m)", "change_of_net_moment_muB": -0.6}, "ground_state": {"method": "r²SCAN", "program": "dft", "energy_above_hull_meV_per_atom": 3, "magnetic_order": "ferromagnetic"}, "notes_on_the_results": {"notes": ["Relaxing moves the nearest atoms: 8 Co by 0.07 Å inwards on average; 4 Pt by 0.04 Å inwards on average. One Co atom moves into the empty site and leaves its own, so the defect is an antisite, 4.6 Å from a vacancy of Co. The distances that shorten by 0.4 Å or more, to under 3.6 Å, are 1 Co–Pt from 7.07 to 2.63 Å, 1 Co–Pt from 5.97 to 2.63 Å, 1 Co–Pt from 4.62 to 2.64 Å, 1 Co–Co from 5.98 to 2.55 Å, 1 Co–Co from 6.52 to 2.59 Å, 2 Co–Co from 5.33 to 2.59 Å and 3 more, which may include new bonds.", "A learned potential (PET-OMat) gave DFT its first guess, and found no other low minimum by pushing the atoms around this vacancy. The potential also relaxed nearby atoms of other elements into the empty site. Only its lowest result was a further starting structure for DFT, with one Co moved in from 4.6 Å away, though the nearest Co lies at 2.7 Å. That led to the lowest form. A form with the site still empty could persist behind a barrier, which wasn't calculated. Such a search can miss a still lower form. Also relaxed: the same site from its first guess, 0.28 eV higher (its largest move is Pt's 0.06 Å)."]}, "run_times": {"this_property": ["The learned potential PET-OMat, relaxations of a supercell with a vacancy (63 atoms, 1 defect position): 24 s on 16 vCPUs (AMD EPYC).", "r²SCAN relaxation in a fixed cell (63 atoms, 16 k-points, spin-polarised, 4 steps): 10 min on 16 vCPUs (Intel Xeon).", "r²SCAN single point, 2 runs (2 atoms, spin-polarised): 5 s (512 k-points) and 28 s (6,144 k-points) on 4 vCPUs (Intel Xeon).", "r²SCAN single point, 2 runs (63 atoms, spin-polarised): 4.5 min (16 k-points) and 14 min (192 k-points) on 16 vCPUs.", "r²SCAN relaxation in a fixed cell, 2 runs (16 k-points, spin-polarised): 5.6 min (64 atoms, 4 steps) and 27 min (63 atoms, 9 steps) on 16 vCPUs (Intel Xeon).", "r²SCAN single point, 2 runs (63 atoms, 16 k-points, spin-polarised): 3.0 to 13 min each on 16 vCPUs (Intel Xeon).", "r²SCAN single point (63 atoms, 192 k-points, spin-polarised): 43 min on 32 vCPUs (Intel Xeon).", "Together these used 44 vCPU-hours.", "Its runs, timed or not, include those on the perfect crystal, but not any shared ones behind its element's energy.", "Besides those, the learned potential PET-OMat, relaxations with an atom of another element moved into the empty site: 5 min on 16 vCPUs (AMD EPYC), for 64 vacancies at once."]}}